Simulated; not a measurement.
{"formula": "Hf2CuGe2", "space_group": "C2/m", "property": "orbital make-up of the electronic states", "method": {"name": "r²SCAN, with Löwdin's projections of the states", "program": "our DFT code", "known_error": "In our tests on 61 crystals, our DFT code and VASP agreed within 0.05 eV on a centre and 1 point on a share nine times in ten, but another choice of orbitals often changes a share by 10 to 60% of itself, and typically moves a centre by 0.1 eV, or by 0.3 for an early metal's d and 0.7 for a metal's p."}, "notes": ["Our DFT code projects the states on free atoms' orbitals, made orthogonal by Löwdin's method, and our own script averages over energy, so counts and shares are approximate.", "A shell's centre is the mean energy of the middle 80% of its filled states, over all its element's atoms, and its marks are the means around their 10% and 90% points. Its count includes its share of the bonds, so a formally empty shell has one too.", "Energies are from the Fermi level, and states are counted down to −12 eV, or −17 for Hf 5d, Ge 4s and Ge 4p. A shell may have gaps between its marks, so its centre is a mean and needn't be a level. Weight in a distant band can pull a mark far out, and the centre too.", "Densities of states are of both spins, and are converged to about 5%, except beside narrow peaks and in dips. Those at the Fermi level are averaged over about 0.1 eV, so beside a steep edge they take in its tail.", "The rest of the states lies in shells that aren't named, such as most elements' outer s, or in no orbital, as between the atoms. Most metals' empty p shells aren't projected on, so their neighbours' counts and shares take in part of that weight.", "These states are calculated without spin–orbit coupling, which would split Hf 5d."], "structure": {"cell": {"a": 10.088, "b": 3.846, "c": 9.663, "beta": 117}, "sites": [["Hf", "4i", 0.0113, 0, 0.1766], ["Hf", "4i", 0.193, 0, 0.6082], ["Cu", "4i", 0.2951, 0, 0.1637], ["Ge", "4i", 0.3536, 0, 0.9364], ["Ge", "4i", 0.4667, 0, 0.6114]], "relaxed_in": "r²SCAN", "starting_structure": "a calculated one from the Alexandria database"}, "values": {"filled_shells": {"Hf 5d": {"electrons_per_atom": 3.2, "centre_eV": -2.46, "lower_mark_eV": -7.3, "upper_mark_eV": -0.4}, "Cu 3d": {"electrons_per_atom": 9.6, "centre_eV": -4.01, "lower_mark_eV": -5.0, "upper_mark_eV": -2.7}, "Ge 4s": {"electrons_per_atom": 1.3, "centre_eV": -9.65, "lower_mark_eV": -11.6, "upper_mark_eV": -4.9}, "Ge 4p": {"electrons_per_atom": 3.1, "centre_eV": -3.81, "lower_mark_eV": -7.1, "upper_mark_eV": -1.4}}, "states_at_the_fermi_level_per_eV_per_atom": 0.37, "mean_states_per_eV_per_atom_in_ranges_from_the_fermi_level": {"−1.5 to 0 eV": 0.5, "−0.3 to 0 eV": 0.45, "0 to 0.3 eV": 0.33, "0 to 1.5 eV": 0.32}, "shares_at_the_fermi_level_percent": {"Hf 5d": 70, "Ge 4p": 16, "Cu 3d": 7, "Ge 4s": 1, "the rest": 6}, "states_at_the_fermi_level_per_eV_per_atom_of_its_element": {"Hf 5d": 0.65, "Cu 3d": 0.12, "Ge 4s": 0.012, "Ge 4p": 0.15}}, "ground_state": {"method": "r²SCAN", "program": "our DFT code", "energy_above_hull_meV_per_atom": 21, "magnetic_order": "none"}, "notes_on_the_results": {"notes": ["Within 1.5 eV of the Fermi level the density of states, per eV and atom and averaged over about 0.1 eV, is highest (0.72) at −1.00 eV. Within 1.5 eV of the Fermi level it is lowest (0.20) at +0.70 eV."]}, "run_times": {"this_property": ["Our DFT code, r²SCAN single point with density of states (10 atoms, 10×10×10 k-mesh, 19×19×19 k-mesh for the density of states): 2.8 min on 16 vCPUs (AMD EPYC)."]}}